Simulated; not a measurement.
{"formula": "La5Au3", "space_group": "P6_3/mcm", "property": "orbital make-up of the electronic states", "method": {"name": "r²SCAN, with Löwdin's projections of the states", "program": "our DFT code", "known_error": "In our tests on 61 crystals, our DFT code and VASP agreed within 0.05 eV on a centre and 1 point on a share nine times in ten, but another choice of orbitals often changes a share by 10 to 60% of itself, and typically moves a centre by 0.1 eV, or by 0.3 for an early metal's d and 0.7 for a metal's p."}, "notes": ["Our DFT code projects the states on free atoms' orbitals, made orthogonal by Löwdin's method, and our own script averages over energy, so counts and shares are approximate.", "A shell's centre is the mean energy of the middle 80% of its filled states, over all its element's atoms, and its marks are the means around their 10% and 90% points. Its count includes its share of the bonds, so a formally empty shell has one too.", "Energies are from the Fermi level, and states are counted down to −12 eV, or −17 for La 5d. A shell may have gaps between its marks, so its centre is a mean and needn't be a level. Weight in a distant band can pull a mark far out, and the centre too.", "Densities of states are of both spins, and are converged to about 5%, except beside narrow peaks and in dips. Those at the Fermi level are averaged over about 0.1 eV, so beside a steep edge they take in its tail.", "The rest of the states lies in shells that aren't named, such as most elements' outer s, or in no orbital, as between the atoms. Most metals' empty p shells aren't projected on, so their neighbours' counts and shares take in part of that weight.", "The d shell of La is wide enough to take in part of the neighbours' states, so its weight in the filled states and at the Fermi level can be too high.", "The f shell of La is empty in the free atom, so its count is mixed in from other states, and its weight in the filled states and at the Fermi level depends much on the projection.", "These states are calculated without spin–orbit coupling, which would split Au 5d."], "structure": {"cell": {"a": 8.886, "c": 7.053}, "sites": [["La", "4d", "1/3", "2/3", 0], ["La", "6g", 0.2442, 0, 0.25], ["Au", "6g", 0.6031, 0, 0.25]], "relaxed_in": "r²SCAN", "starting_structure": "a calculated one from the Alexandria database"}, "values": {"filled_shells": {"La 5d": {"electrons_per_atom": 2.3, "centre_eV": -1.65, "lower_mark_eV": -5.2, "upper_mark_eV": -0.2}, "La 4f": {"electrons_per_atom": 0.1, "centre_eV": -1.72, "lower_mark_eV": -5.1, "upper_mark_eV": -0.1}, "Au 5d": {"electrons_per_atom": 9.5, "centre_eV": -5.05, "lower_mark_eV": -5.4, "upper_mark_eV": -4.6}}, "states_at_the_fermi_level_per_eV_per_atom": 0.96, "mean_states_per_eV_per_atom_in_ranges_from_the_fermi_level": {"−1.5 to 0 eV": 0.88, "−0.3 to 0 eV": 0.99, "0 to 0.3 eV": 1.18, "0 to 1.5 eV": 1.51}, "shares_at_the_fermi_level_percent": {"La 5d": 71, "La 4f": 8, "Au 5d": 3, "the rest": 18}, "states_at_the_fermi_level_per_eV_per_atom_of_its_element": {"La 5d": 1.09, "La 4f": 0.12, "Au 5d": 0.084}}, "ground_state": {"method": "r²SCAN", "program": "our DFT code", "energy_above_hull_meV_per_atom": 41, "magnetic_order": "none"}, "notes_on_the_results": {"notes": ["Within 1.5 eV of the Fermi level the density of states, per eV and atom and averaged over about 0.1 eV, is highest (2.11) at +1.30 eV. Within 1.5 eV of the Fermi level it is lowest (0.65) at −1.00 eV."]}, "run_times": {"this_property": ["Our DFT code, r²SCAN single point with density of states (16 atoms, 5×5×5 k-mesh, 810-point k-mesh for the density of states): 30 s on 16 vCPUs (AMD EPYC)."]}}